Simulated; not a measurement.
{"film": "amorphous In–Ga–Zn oxide (In:Ga:Zn = 10:1:1)", "defect": "one H in an oxygen vacancy", "method": "Plane-wave PAW DFT in VASP 6.6.1, with the potentials In_d, Ga_d_GW, Zn, O and H, at 450 eV, in a periodic amorphous cell of about 72 metal atoms, made self-consistent at the one k-point (¼, ¼, ¼). Each run begins with a rough one in PBEsol, which in a charged cell gives a BRMIX warning, as it starts from neutral atoms. Every run is a single point at a structure that r²SCAN relaxed in our DFT code, in a cell that a learned potential had quenched. A defect's structure is a minimum from a search about one site. It needn't be the lowest there, nor its charge the stable one. The cell has one defect for about 100 O, and a uniform background cancels any charge. Its O are matched to the perfect film's by the least movement, which also names any vacant site, and a distance from the defect is from the nearest of that site and its H. r²SCAN and LAK are meta-GGAs, and HSE06 is a screened hybrid. A shift is a core electron's binding energy, as XPS sees it, less its element's mean in the perfect cell. An initial-state shift has no hole, and is that of the depth of r²SCAN's 1s level, for the metals too. A shift with the hole comes from the cost in total energy of taking an electron from one atom's O 1s, In 3d, Ga 2p or Zn 2p shell and out of the cell, while the valence electrons relax, without spin, and the atoms and the other core electrons are held. That cost less the 1s level's depth is set against its mean over eight O, or two atoms of that metal, drawn at random from the perfect cell, and the difference is added to the initial-state shift. A defect's cell is aligned with the perfect one on the levels of the half of the atoms that lie furthest from the defect. The atoms described are any hydroxyl's O, the nearest metal to any H on metal and, where electrons are trapped, the nearby metal or pair of metals whose spheres gain most s electrons in r²SCAN. Beside an H, those must also match the metals that hold the electrons in our DFT code. If that leaves no O or no metal, the most changed one is added, which is that within 4 Å whose 1s level the defect moves most, up or down. In, Ga and Zn count as bonded to O within 2.65, 2.35 and 2.5 Å, and to H within 2.45, 2.2 and 2.25, and H to O within 1.3.", "film's_making": "The film is modelled by 7 cubic, periodic and stoichiometric cells of 177 atoms, with no surface and no hydrogen of their own. A learned potential cooled each from a melt, at 30 K/ps from 1,900 to 700 K, at no pressure. Most compositions were cooled more slowly, but those like this one then tend to crystallise. 1 more of this film's cells was dropped for beginning to crystallise. r²SCAN relaxed the cells to zero pressure, though a cube keeps a shear stress of about 1 GPa, and aged them: it put a vacancy (neutral, and +2) or a proton at each O, or a hydride beside each metal atom, relaxed, undid that and relaxed again, and kept any form that was over 0.04 eV lower with no O–O or metal–metal bond. A wider search can still find lower ones. A sputtered or ALD film isn't made so, and its structure may differ.", "known_errors": "An initial-state shift can have the wrong sign beside a defect: in our first 450 or so defects, r²SCAN's hole added 0.4 to 1.0 eV at a hydroxyl, and took 0.3 to 1.0 eV from a metal with trapped electrons, 0.2 ± 0.1 from a hydride's metal and 0.1 ± 0.2 from an O beside a vacancy. Beside a charged defect that was alone, with no free carriers, the shifts would be roughly 0.2 eV higher for each positive charge and lower for each negative one, which can be 100% of them, and that isn't added. The few drawn atoms leave the zero of the shifts with a hole unsure by about 0.04 eV, or 8% of a shift of 0.5 eV. In five defects' cells, a cutoff of 600 eV or four k-points moved r²SCAN's shifts by at most 0.01 eV, or 2% of their mean size. Between gases, such shifts were within about 5% of those of PySCF with all electrons, though each metal had only two or three gases. No larger cell was tried, and no second code has repeated a film.", "lab_check": "Against hydroxyls' measured O 1s shifts in eight crystalline hydroxides and oxyhydroxides, r²SCAN's were 14% (0.16 eV) off on average, mostly too small, which passes our bar of 25%. LAK's and HSE06's were 12% off. In amorphous InGaZnO₄, ZnGa₂O₄ and ZnAl₂O₄, seven separations of O 1s from a metal's line, less the same in that metal's own oxide, were 92% (0.23 eV) off in r²SCAN, which misses that bar, though the sources themselves scatter by 0.1 to 0.3 eV. The shifts of metal–metal bonds in GaSe and InSe had the right sign and were 33% too small, but are too few for a test. No shift at a vacancy or a hydride was checked.", "series": "XPS shifts: single H atoms in oxygen vacancies in amorphous In–Ga–Zn oxide (In:Ga:Zn = 10:1:1)", "cell": {"name": "cell 3, site 87", "atoms_with_no_defect": "In60 Ga6 Zn6 O105", "side_Å": 13.24, "film's_density_g/cm³": 6.57}, "charge": "+1", "hydrogen_is": "H on metal", "metals_about_the_vacant_site_in_the_perfect_film": "In4", "atoms_within_4_Å_of_the_defect_or_described_below,_by_their_numbers_in_this_cell,_xyz_in_Å": "the vacant site: -0.42 0.07 -0.11; H 176: 0.00 0.00 0.00; In 15: 0.79 0.14 -1.67; In 46: 0.58 0.37 1.96; O 160: -0.27 2.20 1.29; In 24: -1.47 2.44 -0.51; In 33: -2.38 -1.20 -1.51; O 150: 1.79 -1.47 1.50; O 121: -0.79 -0.64 -2.82; O 87: 1.25 -2.11 -1.40; O 174: -2.67 0.88 -1.66; O 103: -0.22 1.97 -2.32; O 131: 2.47 1.26 1.32; O 104: -3.26 -1.09 0.37; Ga 64: 1.23 -2.84 0.31; O 147: -0.77 -0.75 3.17; O 99: 2.79 -0.04 -1.91; Zn 68: 1.38 3.14 0.61; O 138: -2.95 2.24 1.22; O 86: -0.40 -3.55 0.72; In 54: 3.59 -0.32 0.57; Ga 62: -1.68 1.05 -3.41; O 163: 2.30 2.86 -1.06; O 137: -1.75 -3.19 -1.89", "atoms": [{"line": "O 1s of atom 160", "is": "the most changed O within 4 Å", "neighbours_(and_how_many_O_each_metal_has)": "Zn at 2.01 Å (5 O), In at 2.12 Å (5 O), In at 2.19 Å (6 O), In at 2.24 Å (6 O)", "from_the_defect_Å": 2.55, "in_the_perfect_film": "Zn at 1.98 Å (5 O), In at 2.13 Å (6 O), In at 2.15 Å (6 O), In at 2.22 Å (7 O)", "moved_from_there_Å": 0.18, "initial-state_shift_in_r²SCAN_eV": 0.02, "of_which_the_change_from_the_perfect_film_eV": 0.42, "shift_with_the_hole_eV": {"r²SCAN": -0.11, "LAK": -0.13, "HSE06": -0.12}}, {"line": "In 3d of atom 15", "is": "the nearest metal to an H on metal", "neighbours": "O at 2.03, 2.10, 2.19 and 2.31 Å; H at 1.85 Å; nearest metal Ga at 3.16 Å", "from_the_defect_Å": 1.85, "in_the_perfect_film": "O at 2.02, 2.11, 2.11, 2.18 and 2.37 Å; nearest metal Ga at 3.14 Å", "moved_from_there_Å": 0.14, "initial-state_shift_in_r²SCAN_eV": 0.38, "of_which_the_change_from_the_perfect_film_eV": 0.32, "shift_with_the_hole_eV": {"r²SCAN": 0.22, "LAK": 0.22, "HSE06": 0.22}}], "other_atoms_within_4_Å": {"columns": "the atom (and its neighbours), its distance from the defect in Å, its initial-state shift in r²SCAN, and the change in that from the perfect film, in eV", "rows": ["In 46 (5 O and 1 H, was 6 O) 2.08 0.11 0.36", "In 24 (6 O, was 7 O) 2.63 0.12 0.07", "In 33 (5 O) 2.73 0.30 0.25", "O 150 (In3Ga) 2.76 0.79 0.11", "O 121 (In3Ga) 2.83 -0.07 0.32", "O 87 (In3Ga) 2.83 0.34 0.10", "O 174 (In3Ga) 2.86 0.07 0.26", "O 103 (In3Ga) 2.92 0.26 0.21", "O 131 (In3Zn) 3.07 -0.17 0.06", "O 104 (In4) 3.11 0.18 -0.03", "Ga 64 (4 O) 3.11 0.10 0.04", "O 147 (In3) 3.34 0.24 0.11", "O 99 (In4) 3.38 -0.06 -0.01", "Zn 68 (5 O) 3.48 -0.41 0.09", "O 138 (In4) 3.59 -0.22 0.02", "O 86 (In2Ga) 3.64 -0.01 0.01", "In 54 (6 O) 3.65 -0.03 0.01", "Ga 62 (6 O) 3.67 0.07 0.17", "O 163 (In2Zn) 3.82 -0.61 -0.08", "O 137 (In4) 3.94 0.36 0.10"]}, "initial-state_shifts_in_r²SCAN_of_the_cell's_104_O": {"mean_change_from_the_perfect_film_of_the_14_within_4_Å_eV": 0.11, "greatest_eV": {"here": 1.3, "at_the_same_sites_in_the_perfect_film": 1.23}, "number_over_+0.8_eV": {"here": 1, "at_the_same_sites_in_the_perfect_film": 1}}, "rough_addition_to_the_shifts_beside_the_defect_if_it_were_alone,_with_no_background_or_free_carriers,_as_a_point_charge_in_the_film's_calculated_static_permittivity_eV": 0.17, "mean_seconds_for_one_hole_on_16_vCPUs,_with_the_last_two_starting_from_r²SCAN's_orbitals": {"the start in PBEsol": 270, "r²SCAN": 410, "LAK": 556, "HSE06": 2609}, "run_times": ["r²SCAN ground state, with core levels and field gradients, in VASP, 2 runs (177 atoms): 678 to 698 s each on 16 vCPUs (AMD EPYC).", "single points with a core hole in r²SCAN, then LAK, then HSE06, in VASP, 2 runs (177 atoms): 3,825 to 3,866 s each on 16 vCPUs (AMD EPYC, Intel Xeon).", "LAK ground state, with core levels and field gradients, in VASP (177 atoms): 1,013 s on 16 vCPUs (Intel Xeon).", "HSE06 ground state, with core levels and field gradients, in VASP (177 atoms): 3,483 s on 16 vCPUs (AMD EPYC)."]}